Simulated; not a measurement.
{"formula": "YMgCu2Si2", "space_group": "P-3m1", "property": "orbital make-up of the electronic states", "method": {"name": "r²SCAN, with Löwdin's projections of the states", "program": "our DFT code", "known_error": "In our tests on 61 crystals, our DFT code and VASP agreed within 0.05 eV on a centre and 1 point on a share nine times in ten, but another choice of orbitals often changes a share by 10 to 60% of itself, and typically moves a centre by 0.1 eV, or by 0.3 for an early metal's d and 0.7 for a metal's p."}, "notes": ["Our DFT code projects the states on free atoms' orbitals, made orthogonal by Löwdin's method, and our own script averages over energy, so counts and shares are approximate.", "A shell's centre is the mean energy of the middle 80% of its filled states, over all its element's atoms, and its marks are the means around their 10% and 90% points. Its count includes its share of the bonds, so a formally empty shell has one too.", "Energies are from the Fermi level, and states are counted down to −12 eV, or −17 for Y 4d and Si 3p. A shell may have gaps between its marks, so its centre is a mean and needn't be a level. Weight in a distant band can pull a mark far out, and the centre too.", "Densities of states are of both spins, and are converged to about 5%, except beside narrow peaks and in dips. Those at the Fermi level are averaged over about 0.1 eV, so beside a steep edge they take in its tail.", "The rest of the states lies in shells that aren't named, such as most elements' outer s, or in no orbital, as between the atoms. Most metals' empty p shells aren't projected on, so their neighbours' counts and shares take in part of that weight.", "The d shell of Y is wide enough to take in part of the neighbours' states, so its weight in the filled states and at the Fermi level can be too high."], "structure": {"cell": {"a": 4.094, "c": 6.789}, "sites": [["Y", "1a", 0, 0, 0], ["Mg", "1b", 0, 0, 0.5], ["Cu", "2d", "1/3", "2/3", 0.3073], ["Si", "2d", "1/3", "2/3", 0.732]], "relaxed_in": "r²SCAN", "starting_structure": "a calculated one from the Alexandria database"}, "values": {"filled_shells": {"Y 4d": {"electrons_per_atom": 2.3, "centre_eV": -2.48, "lower_mark_eV": -7.2, "upper_mark_eV": -0.4}, "Cu 3d": {"electrons_per_atom": 9.7, "centre_eV": -3.66, "lower_mark_eV": -4.5, "upper_mark_eV": -2.6}, "Si 3p": {"electrons_per_atom": 3.6, "centre_eV": -2.99, "lower_mark_eV": -5.5, "upper_mark_eV": -0.7}}, "states_at_the_fermi_level_per_eV_per_atom": 0.35, "mean_states_per_eV_per_atom_in_ranges_from_the_fermi_level": {"−1.5 to 0 eV": 0.43, "−0.3 to 0 eV": 0.38, "0 to 0.3 eV": 0.29, "0 to 1.5 eV": 0.22}, "shares_at_the_fermi_level_percent": {"Si 3p": 46, "Y 4d": 30, "Cu 3d": 13, "the rest": 11}, "states_at_the_fermi_level_per_eV_per_atom_of_its_element": {"Y 4d": 0.62, "Cu 3d": 0.13, "Si 3p": 0.49}}, "ground_state": {"method": "r²SCAN", "program": "our DFT code", "energy_above_hull_meV_per_atom": 48, "magnetic_order": "none"}, "notes_on_the_results": {"notes": ["Within 1.5 eV of the Fermi level the density of states, per eV and atom and averaged over about 0.1 eV, is highest (0.52) at −1.15 eV. Within 1.5 eV of the Fermi level it is lowest (0.093) at +0.65 eV."]}, "run_times": {"this_property": ["Our DFT code, r²SCAN single point with density of states (6 atoms, 600 k-points, 3,610-point k-mesh for the density of states): 11 s on 16 vCPUs (AMD EPYC)."]}}